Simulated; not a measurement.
{"formula": "CaPa2F11", "space_group": "Ibam", "property": "orbital make-up of the electronic states", "method": {"name": "r²SCAN, with Löwdin's projections of the states", "program": "our DFT code", "known_error": "In our tests on 61 crystals, our DFT code and VASP agreed within 0.05 eV on a centre and 1 point on a share nine times in ten, but another choice of orbitals often changes a share by 10 to 60% of itself, and typically moves a centre by 0.1 eV, or by 0.3 for an early metal's d and 0.7 for a metal's p."}, "notes": ["Our DFT code projects the states on free atoms' orbitals, made orthogonal by Löwdin's method, and our own script averages over energy, so counts and shares are approximate.", "A shell's centre is the mean energy of the middle 80% of its filled states, over all its element's atoms, and its marks are the means around their 10% and 90% points. Its count includes its share of the bonds, so a formally empty shell has one too.", "What a shell has below the lowest energy that is counted, as in the 2s bands of N, O and F, is left out, so its count can be short.", "Energies are from the Fermi level, and states are counted down to −12 eV. A shell may have gaps between its marks, so its centre is a mean and needn't be a level. Weight in a distant band can pull a mark far out, and the centre too.", "In reality the 5f states of Pa are much changed by spin–orbit coupling and by correlation, which are left out, so their figures are only a rough guide.", "Densities of states are of both spins, and are converged to about 5%, except beside narrow peaks and in dips. Those at the Fermi level are averaged over about 0.1 eV, so beside a steep edge they take in its tail.", "The rest of the states lies in shells that aren't named, such as most elements' outer s, or in no orbital, as between the atoms. Most metals' empty p shells aren't projected on, so their neighbours' counts and shares take in part of that weight.", "The empty d shell of Ca is projected on for the shares, and not for the counts.", "The d shells of Ca and Pa are wide enough to take in part of the neighbours' states, so their weight in the filled states and at the Fermi level can be too high.", "The remaining notes are on the crystal's structure and ground state.", "Few compounds of Pa have been made, so a missing competing phase is likelier than usual.", "A partly filled 5f shell has several states in r²SCAN, and a calculation can end in one that is up to 0.1 eV per atom above the lowest, with another gap and another ranking of the magnetic orders.", "r²SCAN can give a metal moments that are too large, or that the real one lacks, and can choose the wrong order."], "caution": "The crystal's structure or ground state is in some doubt; see the notes after the results.", "structure": {"cell": {"a": 8.492, "b": 10.401, "c": 10.954}, "sites": [["Ca", "4a", 0, 0, 0.25], ["Pa", "8j", 0.1508, 0.3175, 0], ["F", "4d", 0.5, 0, 0], ["F", "8j", 0.1271, 0.7117, 0], ["F", "16k", 0.0945, 0.1801, 0.1399], ["F", "16k", 0.2233, 0.0742, 0.3647]], "relaxed_in": "r²SCAN", "starting_structure": "a calculated one from the Alexandria database"}, "values": {"filled_shells": {"Pa 6d": {"electrons_per_atom": 1.2, "centre_eV": -7.14, "lower_mark_eV": -8.1, "upper_mark_eV": -6.0}, "Pa 5f": {"electrons_per_atom": 1.5, "centre_eV": -4.3, "lower_mark_eV": -7.1, "upper_mark_eV": 0.0}, "F 2p": {"electrons_per_atom": 5.4, "centre_eV": -6.14, "lower_mark_eV": -7.5, "upper_mark_eV": -5.2}}, "states_at_the_fermi_level_per_eV_per_atom": 0.57, "mean_states_per_eV_per_atom_in_ranges_from_the_fermi_level": {"−1.5 to 0 eV": 0.048, "−0.3 to 0 eV": 0.24, "0 to 0.3 eV": 0.24, "0 to 1.5 eV": 0.85}, "shares_at_the_fermi_level_percent": {"Pa 5f": 97, "F 2p": 2, "the rest": 1}, "states_at_the_fermi_level_per_eV_per_atom_of_its_element": {"Ca 3d": 0.001, "Pa 6d": 0.018, "Pa 5f": 3.83, "F 2p": 0.012}}, "ground_state": {"method": "r²SCAN", "program": "our DFT code", "energy_above_hull_meV_per_atom": 36, "magnetic_order": "ferromagnetic", "kind_of_order_is_decided_in_this_method": false}, "notes_on_the_results": {"notes": ["Within 1.5 eV of the Fermi level the density of states, per eV and atom and averaged over about 0.1 eV, is highest (2.73) at +1.25 eV. Unaveraged, it is under 0.002, as in a gap or a very light band, from about −4.82 to −0.12 eV.", "The remaining notes are on the crystal's structure and ground state.", "The ground state's moments on protactinium are the spins alone, without the orbital moments that spin–orbit coupling brings. The real moments on protactinium, and their order, may be quite different, or they may vanish.", "The magnetic order is undecided, since the lowest states are too close to rank with confidence.", "The ground state's Fermi level lies about 0.1 eV above a gap of about 4.8 eV, with 2 electrons between them for every 28 atoms, and less than 0.1 eV below a gap of about 0.7 eV, with 2 holes between them for every 28 atoms. r²SCAN puts the filled 5f levels of protactinium too high and the empty ones too low, which can close a gap, and then makes its magnetic order unreliable. Such salts are usually insulators, so the real crystal may well have a gap."]}, "run_times": {"this_property": ["Our DFT code, r²SCAN single point with density of states, 2 runs (28 atoms, 6×6×6 k-mesh, 10×10×10 k-mesh for the density of states, spin-polarised): 2.8 to 4.5 min each on 16 vCPUs.", "Of these, the runs added for the analysis of the shells (methods run: r²SCAN) used 72 vCPU-minutes.", "Of these, the runs added for the analysis of the Fermi level (methods run: r²SCAN) used 44 vCPU-minutes.", "A calculation may also rest on runs that weren't added for it."]}}